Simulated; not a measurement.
{"formula": "BaGa2Ge2O8", "space_group": "C2/c", "property": "large polarons", "method": {"name": "r²SCAN, by Fröhlich's model and Feynman's solution of it, from the band masses, the Born charges and the vibrations at Γ", "program": "dft", "known_error": "In our tests on six simple semiconductors and halides, the electrons' coupling lay within 20% of the value that follows from measurements in five (listed by Devreese, arXiv:cond-mat/0004497) and was half of it in CuCl (whose measured phonon we took from memory), and holes, edges of d or f bands and compounds of Pb, Bi or Po weren't tested."}, "notes": ["Masses are in electron masses, at the polar phonons' energy from each band edge, and α is the Fröhlich coupling. The model leaves out short-range forces, which can trap a carrier whatever its α.", "Here k is in the reciprocal vectors of the cell that is given.", "The remaining notes are on the crystal's structure and ground state.", "A real form can lie above another if it is made at high pressure or temperature. DFT can also misrank two forms, as r²SCAN puts rutile above anatase, and hcp Co above bcc.", "The gap in r²SCAN is typically 20 to 30% too narrow, by our tests."], "structure": {"cell": {"a": 13.833, "b": 13.563, "c": 8.93, "beta": 101.08}, "sites": [["Ba", "8f", 0.1839, 0.2497, 0.2089], ["Ga", "8f", 0.0762, 0.1275, 0.5257], ["Ga", "8f", 0.134, 0.4319, 0.8858], ["Ge", "8f", 0.0769, 0.3651, 0.5183], ["Ge", "8f", 0.1419, 0.0706, 0.8964], ["O", "8f", 0.0501, 0.3714, 0.9937], ["O", "8f", 0.0572, 0.1218, 0.9974], ["O", "8f", 0.1043, 0.2486, 0.4527], ["O", "8f", 0.1203, 0.4357, 0.381], ["O", "8f", 0.1305, 0.0565, 0.3876], ["O", "8f", 0.1455, 0.3784, 0.7024], ["O", "8f", 0.146, 0.1237, 0.7202], ["O", "8f", 0.2487, 0.3792, 0.9973]], "relaxed_in": "r²SCAN", "starting_structure": "a measured one from the Crystallography Open Database"}, "values": {"electron_frohlich_coupling": 2.75, "electron_polaron_binding_meV": 125, "electron_polaron_mass_m_e": 0.74, "hole_frohlich_coupling": null, "hole_polaron_binding_meV": null, "hole_polaron_mass_m_e": null, "mean_longitudinal_polar_phonon_meV": 44}, "ground_state": {"method": "r²SCAN", "program": "dft", "energy_above_hull_meV_per_atom": 16, "magnetic_order": "none"}, "notes_on_the_results": {"notes": ["ε∞ is 2.89 and ε₀ is 8.23, and 1/ε∞ − 1/ε₀, as a mean over directions, is 0.223. The longitudinal polar modes that screen most lie between 12 and 113 meV. One mean stands for them only roughly.", "Electrons, at Γ: the conductivity mass is 0.42, and α uses ⟨√m⟩² = 0.41. Summed over the polar modes, α is 2.75, and with a mean phonon of 44 meV the length √(ħ/2mω) is 14.6 Å. The polaron is bound by 125 meV, and its mass is 0.74.", "Holes, at the zone-boundary point k = (1, 0, 0): the conductivity mass is 24, and α uses ⟨√m⟩² = 17, over 2 bands. Summed over the polar modes, α is 17.81, and with a mean phonon of 43 meV the length √(ħ/2mω) is 2.3 Å. The polaron is bound by 1580 meV, and its mass is 45000. The bands' mixing, which is left out, would make the polaron heavier. By direction and band, the masses run from about 3.2 to 65 or more, so one mass stands for them only roughly. The polaron's binding and mass are unsure, since so strongly coupled a carrier may well trap itself and hop, which a large polaron's model doesn't describe. The conductivity mass and the polaron's mass are unsure, since they depend on how the band is interpolated and averaged between the calculated directions. None of these numbers for the holes counts as a value, since in some directions their band turns back short of the energy at which its mass is fitted, so that the fitted masses jump from one direction to the next, and since in r²SCAN another valley at a point near k = (0.59, 0.06, 0.32), or a flat stretch of the band, lies within 0.05 eV of their edge, and the model leaves that out.", "Each band within 0.12 eV of an edge is calculated out to 0.4 Å⁻¹ from it, and interpolated smoothly between the calculated directions. The conductivity mass is from the carriers' mean squared speed in those bands, by Boltzmann's weights. Their kT is set to two fifths of the phonons' energy, so that a parabolic band's current would be carried at that energy.", "For the coupling and the range of masses, a band is taken as a parabola in each direction, which understates α and the polaron's mass where it flattens further out. Where it doesn't reach the phonons' energy, the parabola is fitted where it comes nearest to that, and is rough. In the coupling, a split-off band counts by its Boltzmann factor at 300 K, or is left out if it's over 0.04 eV away and flat in some direction. A polaron's mass is the conductivity mass times the factor that Feynman's whole solution gives for the ellipsoid that best fits its band.", "The remaining notes are on the crystal's structure and ground state.", "The crystal lies 16 meV per atom above another structure of this formula, a measured one (COD 2106905) in space group P2_1/c."]}, "run_times": {"this_property": ["r²SCAN DFPT Γ-point phonons, permittivity and Born charges with their ground state (52 atoms, 12 k-points, further k-points of its own for the field's response): 4.9 min on 16 vCPUs (Intel Xeon).", "r²SCAN single point with band energies, 4 runs (52 atoms, 12 k-points): from 19 s (bands at 15 k-points) to 1.9 min (bands at 105 k-points) on 16 vCPUs (Intel Xeon), summing to 4.0 min.", "Together these used 2.4 vCPU-hours."]}}